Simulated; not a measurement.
{"formula": "SrCrF4", "space_group": "C2/c", "property": "magnetocrystalline anisotropy and orbital moments", "method": {"name": "r²SCAN with spin–orbit coupling, in the projected form, by second variation", "program": "dft", "known_error": "Our tests hardly cover such a crystal, and so don't give its error. r²SCAN has no unique form for spins that can tilt. On 60 random magnets with small cells, in the DFT code but with older PAW data and coarser k-meshes, the spin–orbit part in its multicollinear form, which we trust less, differed from the projected form's by a median of 21%, and had the other sign for 6. In the projected form, second variation came within 10% of self-consistent runs for 56 of the 58 of those that had both."}, "notes": ["The anisotropy field is 2K/M, the magnetic hardness is √(K/μ₀M²), and the bound on the energy product is for a coercivity as large as that field.", "None of the insulators with first-row d³ or high-spin d⁵ ions that we set against measurement had a measured anisotropy over 0.3 meV per magnetic atom. Where the calculated one was larger, PBE and r²SCAN have differed by as much as a factor of two or three.", "The anisotropy is for 0 K, and includes the dipolar energy. We haven't tested the orbital moments against measurements.", "The remaining notes are on the crystal's structure and ground state.", "In our tests on five chlorides and bromides, the gap in r²SCAN with a U was up to 1.5 eV too narrow. We have tested no fluoride, whose gap may be several eV too narrow.", "r²SCAN+U can choose the wrong magnetic order, or give one to a crystal that really has none."], "caution": "Some of these results are doubtful; see the notes after them.", "structure": {"cell": {"a": 7.171, "b": 11.205, "c": 5.627, "beta": 128.79}, "sites": [["Sr", "4e", 0, 0.1271, 0.25], ["Cr", "4e", 0, 0.6159, 0.25], ["F", "8f", 0.1674, 0.265, 0.6842], ["F", "8f", 0.2293, 0.4989, 0.2903]], "relaxed_in": "r²SCAN+U (U = 1 eV on Cr)", "starting_structure": "a calculated one from the Alexandria database"}, "values": {"anisotropy_constant_MJ_per_m3": 0.74, "anisotropy_energy_meV_per_magnetic_atom": 0.4, "easy_axis": "[0.52 0 1]", "hard_axis": "[1 0 −0.07]", "direction_is_clear_of_the_known_error": null, "anisotropy_field_T": 3.5, "magnetic_hardness_parameter": 1.82, "bound_on_the_energy_product_kJ_per_m3": 56, "spin_magnetisation_T": 0.53, "orbital_moments_μB": {"spins along [0.52 0 1]": {"Cr": -0.033}, "spins along b": {"Cr": -0.01}}}, "ground_state": {"method": "r²SCAN+U", "program": "dft", "energy_above_hull_meV_per_atom": 37, "magnetic_order": "ferromagnetic"}, "notes_on_the_results": {"notes": ["These values may be far off, even in sign, since it is an insulator whose Cr has 4 of one spin's d orbitals, and none of the other's, over 80% full.", "Spin–orbit coupling is added to the collinear state by second variation. In r²SCAN the spin moments within atomic spheres are Cr 3.08 μB. This calculation leaves out the U, so its moments and gap differ from the ground state's. Without spin–orbit coupling, and on a rough k-mesh, the gap is about 2.4 eV.", "The easiest direction comes out as [0.52 0 1]. Spins along b cost 0.40 meV per magnetic atom more, and along [1 0 −0.07], the hardest, 0.43. The barrier between the first two is K = 0.74 MJ/m³.", "In meV per magnetic atom, the energy along b less that along [0.52 0 1] is made of +0.42 from spin–orbit coupling in second variation and −0.01 from the dipolar fields between the atoms (without a sample's shape). Half the change in each element's spin–orbit energy is Sr +0.00, Cr +0.43, F −0.01. That splits what two elements cause together equally between them, and would add up to the first part if second order were exact.", "Orbital moments are means over a site's atoms, projected on orthogonalised (Löwdin) atomic orbitals, in second variation, and positive where parallel to the atom's spin.", "The dipolar part is summed over the spin density of the run without spin–orbit coupling. It leaves out each atom's field on itself, taking an atom to be all the points that lie nearest to it. With touching spheres as the atoms, it would be +0.02 meV per magnetic atom, in place of −0.01.", "In its projected form, r²SCAN sees the spin density only along the direction that is being tested, so a tilt of the spins away from that direction has no exchange field.", "The finest k-mesh has 384 points, with a smearing of 0.05 eV. The directions are compared by their free energies at that smearing. The PAW data and the cutoff, of 627 eV, are the defaults of the DFT code.", "The remaining notes are on the crystal's structure and ground state.", "The crystal lies 37 meV per atom above another structure of this formula, a measured one (COD 1534091) in space group I4/mcm.", "The lowest calculated mixture of competing phases rests on the fitted energy of Cr, with which that metal's compounds are usually off by 0.1 eV for each of its atoms, and seldom by over 0.3. Alloys and other metal-rich compounds of Cr are left out in r²SCAN+U, and one of them might lower the mixture."]}, "run_times": {"this_property": ["r²SCAN single point (12 atoms, 48 k-points, spin-polarised): 13 s on 4 vCPUs (Intel Xeon).", "NumPy and SciPy, dipolar sum over the spin density: 7 s on 4 vCPUs (Intel Xeon).", "r²SCAN single point with force-theorem magnetic anisotropy, continued from the converged state, 2 runs (12 atoms, 48 k-points, spin-polarised): 40 s and 1.8 min (384-point k-mesh for the non-self-consistent bands) on 4 vCPUs (Intel Xeon).", "Together these used 11 vCPU-minutes."]}}